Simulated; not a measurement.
{"formula": "YCuZn2", "space_group": "Cmcm", "property": "plasma frequency and Fermi velocity", "method": {"name": "r²SCAN", "program": "The DFT code and BoltzTraP2 26.3.1", "known_error": "In our tests on 28 metals, its plasma frequencies missed the measured ones by 13% in the median and were mostly too high, most of all in the magnets Fe and FeSn, at 1.7 and 2.6 times the measured."}, "notes": ["BoltzTraP2 interpolated the bands from 1777 irreducible k-points. The sums over the Fermi surface are at 300 K, without spin–orbit coupling. The plasma frequency is Drude's, unscreened. All electrons are taken to have one mean free path λ, which isn't calculated. Correlations that make electrons heavier are left out."], "structure": {"cell": {"a": 4.208, "b": 9.512, "c": 6.89}, "sites": [["Y", "4c", 0, 0.0737, 0.25], ["Cu", "4c", 0, 0.7824, 0.25], ["Zn", "8f", 0, 0.3617, 0.0593]], "relaxed_in": "r²SCAN", "starting_structure": "a calculated one from the Alexandria database"}, "values": {"plasma_frequency_eV": 4.44, "rms_fermi_velocity_1e5_m_per_s": 5.2, "resistivity_times_mean_free_path_1e-16_ohm_m2": 13.9, "lowest_plasma_frequency_eV": 3.87, "highest_plasma_frequency_eV": 5.02, "resistivity_times_mean_free_path_along_best_axis_1e-16_ohm_m2": 11.2, "resistivity_times_mean_free_path_along_worst_axis_1e-16_ohm_m2": 17.7}, "ground_state": {"method": "r²SCAN", "program": "dft", "energy_above_hull_meV_per_atom": 24, "magnetic_order": "none"}, "notes_on_the_results": {"notes": ["The plasma frequency is 5.02 eV along c, 4.35 along a and 3.87 along b, with a root mean square of 4.44. On their own k-mesh, these sums have 0.48 states per eV and atom at the Fermi level.", "The resistivity times λ is 11.2 × 10⁻¹⁶ Ω m² along c, 14.3 along a and 17.7 along b, with a harmonic mean of 13.9."]}, "run_times": {"this_property": ["r²SCAN single point with band energies (8 atoms, 320 k-points, bands at 108 k-points): 19 s on 4 vCPUs (AMD EPYC).", "r²SCAN single point with band energies, 6 runs (8 atoms, 320 k-points): from 10 s (bands at 264 k-points) to 39 s (bands at 1,777 k-points) on 16 vCPUs (AMD EPYC), summing to 98 s.", "BoltzTraP2, band interpolation and Boltzmann transport, 4 runs (8 atoms): from 5 s (6 bands, 108 irreducible k-points) to 18 s (6 bands, 1,777 irreducible k-points) on 4 vCPUs (Intel Xeon), summing to 36 s.", "Together these used 30 vCPU-minutes."]}}